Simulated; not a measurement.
{"formula": "Ni3C", "space_group": "Pnma", "property": "orbital make-up of the electronic states", "method": {"name": "r²SCAN, with Löwdin's projections of the states", "program": "our DFT code", "known_error": "In our tests on 61 crystals, our DFT code and VASP agreed within 0.05 eV on a centre and 1 point on a share nine times in ten, but another choice of orbitals often changes a share by 10 to 60% of itself, and typically moves a centre by 0.1 eV, or by 0.3 for an early metal's d and 0.7 for a metal's p."}, "notes": ["Our DFT code projects the states on free atoms' orbitals, made orthogonal by Löwdin's method, and our own script averages over energy, so counts and shares are approximate.", "A shell's centre is the mean energy of the middle 80% of its filled states, over all its element's atoms, and its marks are the means around their 10% and 90% points. Its count includes its share of the bonds, so a formally empty shell has one too.", "Energies are from the Fermi level, and states are counted down to −12 eV, or −17 for C 2p. A shell may have gaps between its marks, so its centre is a mean and needn't be a level. Weight in a distant band can pull a mark far out, and the centre too.", "Densities of states are of both spins, and are converged to about 5%, except beside narrow peaks and in dips. Those at the Fermi level are averaged over about 0.1 eV, so beside a steep edge they take in its tail.", "The rest of the states lies in shells that aren't named, such as most elements' outer s, or in no orbital, as between the atoms. Most metals' empty p shells aren't projected on, so their neighbours' counts and shares take in part of that weight."], "caution": "The crystal's structure or ground state is in some doubt; see the notes after the results.", "values": {"filled_shells": {"Ni 3d": {"electrons_per_atom": 8.7, "centre_eV": -2.19, "lower_mark_eV": -4.6, "upper_mark_eV": -0.6}, "C 2p": {"electrons_per_atom": 3.5, "centre_eV": -6.02, "lower_mark_eV": -7.6, "upper_mark_eV": -3.0}}, "states_at_the_fermi_level_per_eV_per_atom": 0.57, "mean_states_per_eV_per_atom_in_ranges_from_the_fermi_level": {"−1.5 to 0 eV": 1.64, "−0.3 to 0 eV": 0.69, "0 to 0.3 eV": 0.45, "0 to 1.5 eV": 0.4}, "shares_at_the_fermi_level_percent": {"Ni 3d": 81, "C 2p": 11, "the rest": 8}, "states_at_the_fermi_level_per_eV_per_atom_of_its_element": {"Ni 3d": 0.61, "C 2p": 0.24}}, "structure": {"cell": {"a": 4.888, "b": 6.719, "c": 4.423}, "sites": [["Ni", "4c", 0.0424, 0.25, 0.1644], ["Ni", "8d", 0.1737, 0.0727, 0.6782], ["C", "4c", 0.382, 0.25, 0.9453]], "relaxed_in": "r²SCAN", "starting_structure": "a calculated one from the Alexandria database"}, "ground_state": {"method": "r²SCAN", "program": "our DFT code", "energy_above_hull_meV_per_atom": 111, "magnetic_order": "none"}, "notes_on_the_results": {"notes": ["Within 1.5 eV of the Fermi level the density of states, per eV and atom and averaged over about 0.1 eV, is highest (2.42) at −0.70 eV. It stays above half of that from −1.83 to −0.43 eV, which reaches beyond those 1.5 eV. Within 1.5 eV of the Fermi level it is lowest (0.33) at +1.25 eV.", "The remaining notes are on the crystal's structure and ground state.", "Another structure of this formula, one from the Materials Project in space group R-3c, lies 35 meV per atom below the crystal."]}, "run_times": {"this_property": ["Our DFT code, r²SCAN single point with density of states (16 atoms, 336 k-points, 2,100-point k-mesh for the density of states): 87 s on 16 vCPUs (Intel Xeon)."]}}